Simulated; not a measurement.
{"formula": "BaCu2GeS4", "space_group": "P3_121", "property": "spin–orbit splittings at the band edges", "method": {"name": "r²SCAN with spin–orbit coupling", "program": "dft", "known_error": "In our tests on 11 semiconductors with no atom heavier than tellurium, r²SCAN's split-off energies were typically 5% under the measured ones (in Carrier and Wei, arXiv:cond-mat/0403409), while its gaps are usually too narrow, and its spin splittings have had only one test against measurement (Sakano et al., arXiv:1205.3005)."}, "notes": ["The bands, and so the gap, were made self-consistent with spin–orbit coupling, with no atom moved.", "Coordinates of k are in the reciprocal axes of the conventional cell.", "The remaining notes are on the crystal's structure and ground state.", "A measured crystal that otherwise matches it is reported with a distortion to a lower symmetry, which the calculated one lacks.", "r²SCAN puts Cu's and Ag's filled d levels too high, so such a compound's gap is typically 0.6 to 1.1 eV too narrow, and can close."], "structure": {"cell": {"a": 6.229, "c": 15.446}, "sites": [["Ba", "3a", 0.4318, 0, "1/3"], ["Cu", "6c", 0.0684, 0.4218, 0.4221], ["Ge", "3b", 0.2886, 0, "5/6"], ["S", "6c", 0.0461, 0.5306, 0.0528], ["S", "6c", 0.0944, 0.7632, 0.498]], "relaxed_in": "r²SCAN", "starting_structure": "a measured one from the Crystallography Open Database"}, "values": {"r²SCAN_gap_without_the_coupling_eV": 1.46, "r²SCAN_gap_with_the_coupling_eV": 1.43, "valence_top_at": "near k = (0, 0, 0.17)", "conduction_bottom_at": "Γ", "valence_spin_splitting_meV": 32, "valence_spin_splitting_coefficient_α_eV_Å": 0.3, "conduction_spin_splitting_meV": 0, "conduction_spin_splitting_coefficient_α_eV_Å": "under 0.05"}, "measured": ["Measured: band gap 2.47 eV (powder).", "Measured: band gap 2.49 eV (UV-vis diffuse reflectance)."], "ground_state": {"method": "r²SCAN", "program": "dft", "energy_above_hull_meV_per_atom": 0, "magnetic_order": "none"}, "notes_on_the_results": {"notes": ["Without the coupling, neither edge is a threefold level that lies clear of the other bands, so no split-off energy is given.", "Spins at the valence edge: the band's two branches lie 32 meV apart. The edge lies 0.068 Å⁻¹ from Γ, where time reversal makes them meet, and 7.8 meV higher than the band there. Near Γ they part by 2αk, with a linear coefficient α of 0.30 eV Å along [0 0 1] and next to nothing across it. The spins keep mostly to one axis, along [0 0 1]. Their component along it makes up 100% of their squared length, with each direction of k weighted by its splitting squared. By the same measure, Rashba's pattern makes up 0%.", "Spins at the conduction edge: the band's two branches lie within 1 meV of each other. Near Γ they have no splitting that is linear in k, or one with a coefficient under 0.05 eV Å.", "The remaining notes are on the crystal's structure and ground state.", "The crystal's relaxation began in space group P3_1 with 24 atoms in the primitive cell, and ended within 0.03 Å of the higher symmetry of space group P3_121."]}, "run_times": {"this_property": ["r²SCAN+SOC single point with band energies (24 atoms, 36 k-points, with a search for the band edges over many further k-points): 1.9 min on 16 vCPUs (AMD EPYC)."]}}